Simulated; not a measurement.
{"formula": "GeAsSe", "space_group": "Pnna", "property": "a dopant's or impurity's charge states, levels and formation energy", "of": {"defect": "Te on Se's site"}, "series": ["Guests on Se's site in GeAsSe (Pnna)", "Te on Se's site in different crystals"], "results": {"r²SCAN+rVV10": {"method": {"name": "r²SCAN+rVV10 supercell at one k-point, searched from several starting structures in PBEsol, corrected for its size, and set against HSE06's band edges, with the energies of the states that are stable or nearly so from a larger supercell of 96 atoms", "program": "VASP 6.6.1 for the supercells and the alignment of the band edges, and our DFT code for the host's permittivities, gap in HSE06 and competing phases, with our own scripts for the search, the relaxations and the size correction", "known_error": "As it's run here, against 16 measured levels of s and p elements on a site (12 in Si or Ge), this method was 0.09 eV off on average, or 7% of the gap (34% at worst), where guessing mid-gap is 31% off. That passed our mark. It gave no value for 2 more. The tests of the method as it's run here weren't blind: the calculation, and our rules for which values count, were refined after results on those cases had been seen, though nothing was fitted to them. Formation energies were checked only for 8 interstitial 3d metals in Si, and were 0.43 eV (16%) from measured ones on average, and mostly too low.", "formation_energies": "They are VASP's, all lowered by 0.01 eV, which is our DFT code's difference from it on single points at a charge of 0, each with its own elements. That is because VASP's PAW files here are lighter."}, "values": {"host_band_gap_in_HSE06_eV": 2.27, "stable_charges": [0], "further_charges_may_be_stable": true, "transition_levels": [], "formation_energy_with_fermi_level_at_valence_band_top_eV": {"+1": 0.16, "0": 0.09}, "formation_energy_with_fermi_level_in_mid_gap_eV": 0.09, "growth_for_these_energies": {"favours_the_defect": "most", "chemical_potentials_from_elements_at_0_K_eV": {"Te": 0.0, "Se": -0.45}, "in_equilibrium_with": ["elemental Te", "solid GeTe from Alexandria", "solid GeAs₂ from the Materials Project"]}}, "bader_charges": {"method": "Bader's partition of r²SCAN+rVV10's density in our DFT code, on VASP's structures and spins, in units of e. They are usually much smaller than formal charges.", "by_the_cell's_charge": {"0": {"guest": -0.21, "atom_that_it_replaces": -0.55, "nearest_neighbours": [{"element": "Ge", "count": 2, "mean_charge": 0.57, "in_the_perfect_crystal": 0.71}]}, "−2": {"guest": -0.27, "atom_that_it_replaces": -0.55, "nearest_neighbours": [{"element": "Ge", "count": 2, "mean_charge": 0.55, "in_the_perfect_crystal": 0.71}]}}}, "second_code": {"method": "Our DFT code repeated the stable states in r²SCAN+rVV10 as single points on VASP's structures and spins, with its own PAW files and its own energies of the elements. It then searched each for a lower electronic state, with the spin free and the atoms held. The structures, the band edges, any change in a larger supercell and any hydrogen-like estimate are taken from the first calculation, so those aren't checked.", "formation_energy_from_the_elements_in_mid_gap": {"dft_eV": 0.55, "difference_as_percent": -1.3}, "search_by_charge": {"0": "It found no state more than 0.05 eV lower.", "−2": "It found no state more than 0.05 eV lower."}}}, "HSE06": {"method": {"name": "HSE06 supercell at one k-point, with the atoms relaxed from where r²SCAN+rVV10 left them after a search in PBEsol, and corrected for its size, with r²SCAN+rVV10's changes of energy in a larger supercell of 96 atoms", "program": "Our DFT code, after the semilocal runs in VASP 6.6.1, with our own scripts for the search, the relaxations and the size correction", "known_error": "As it's run here, against 18 measured levels of s and p elements on a site (13 in Si or Ge), this method was 0.08 eV off on average, or 9% of the gap (36% at worst), and mostly too high, where guessing mid-gap is 32% off. That passed our mark. The tests of the method as it's run here weren't blind: the calculation, and our rules for which values count, were refined after results on those cases had been seen, though nothing was fitted to them."}, "values": {"host_band_gap_eV": 2.29, "stable_charges": [0], "further_charges_may_be_stable": true, "transition_levels": []}}, "DD-RSH-CAM": {"method": {"name": "DD-RSH-CAM supercell at one k-point, with the atoms relaxed from where r²SCAN+rVV10 left them after a search in PBEsol, and corrected for its size, with r²SCAN+rVV10's changes of energy in a larger supercell of 96 atoms", "program": "Our DFT code, after the semilocal runs in VASP 6.6.1, with our own scripts for the search, the relaxations and the size correction", "known_error": "As it's run here, against 16 measured levels of s and p elements on a site (13 in Si or Ge), this method was 0.10 eV off on average, or 10% of the gap (42% at worst), and mostly too high, where guessing mid-gap is 31% off. That passed our mark. It gave no value for 2 more. The tests of the method as it's run here weren't blind: the calculation, and our rules for which values count, were refined after results on those cases had been seen, though nothing was fitted to them."}, "values": {"host_band_gap_eV": 2.46, "stable_charges": null, "transition_levels": [{"charges": "0/-2", "above_valence_band_eV": null, "below_conduction_band_eV": null}]}}}, "formation_energy_from_the_elements_in_mid_gap": {"about": "The guest comes from its element at 0 K, and any atom that it replaces returns to its own, so no compound limits their chemical potentials. The Fermi level is in the middle of HSE06's gap, and each method has its own lowest charge there. The elements have r²SCAN's structures and magnetic orders in each method, but for weak moments and moves worth under 0.05 eV, and any change that r²SCAN found in a larger supercell is added in each. Unless it's noted otherwise, the r²SCAN and rev-vdW-DF2 values are VASP's, shifted by our DFT code's difference from it on single points in r²SCAN. The HSE06 value comes from the same code and supercells as its levels, with no dispersion forces. The rev-vdW-DF2 value comes from single points in VASP on r²SCAN's structures and spins, at each charge within 0.5 eV of the lowest in r²SCAN. HSE06's and rev-vdW-DF2's formation energies haven't been checked against measurements.", "r²SCAN+rVV10": {"program": "VASP, shifted towards our DFT code", "charge": 0, "energy_eV": 0.55}, "HSE06": {"program": "our DFT code", "charge": 0, "energy_eV": 0.57, "by_charge_with_fermi_level_at_valence_band_top_eV": {"0": 0.57}}, "rev-vdW-DF2": {"program": "VASP, shifted towards our DFT code", "charge": 0, "energy_eV": 0.48}, "agreement": {"on_the_sign": "they agree", "spread_eV": 0.09, "spread_as_percent_of_the_mean_size": 17}}, "explaining_quantities": {"about": "These are for the first supercell, and the charges that came out stable, except those whose energy is only an estimate. Each functional relaxes from the last one's structure, and stops once it's predicted to gain under 8 meV more (16 in r²SCAN, after its first step), so distances may be a few hundredths of an Å off its own minimum, or still the last one's. One k-point can split bonds that should be equal, by as much as 6% for a soft centre in a narrow gap, and so a splitting of that size doesn't show a real distortion. A guest's move off its site may be false too. Orbitals are Kohn–Sham ones at the supercell's one k-point, which misses the band edges, and count from that functional's own valence-band top with no correction for the cell's charge, so they aren't transition levels. The nearest atoms needn't all be bonded.", "host_band_edges_on_r²SCAN+rVV10's_structure_with_the_mean_potentials_aligned": {"r²SCAN+rVV10": {"valence_band_top_eV": 0.0, "conduction_band_bottom_eV": 1.8}, "HSE06": {"valence_band_top_eV": -0.23, "conduction_band_bottom_eV": 2.04}}, "host_static_permittivity_in_r²SCAN_principal_values": [7.4, 12.0, 12.9], "r²SCAN+rVV10": {"moments_and_shares": "within VASP's atomic spheres", "nearest_atoms_of_the_replaced_atom_Å": {"Ge": [2.36, 2.39]}, "by_charge": {"0": {"nearest_atoms_Å": {"Ge": [2.55, 2.58]}, "guest_off_its_site_Å": 0.17, "largest_move_of_a_host_atom_Å": 0.07, "the_cell's_moment_μB": 0, "highest_filled_orbital": {"eV": 0.05, "percent_on_the_guest": 26}, "lowest_empty_orbital": {"eV": 1.99, "percent_on_the_guest": 1}}, "-2": {"is_settled": false, "nearest_atoms_Å": {"Ge": [2.56, 2.57]}, "guest_off_its_site_Å": 0.18, "largest_move_of_a_host_atom_Å": 0.34, "the_cell's_moment_μB": 0, "highest_filled_orbital": {"eV": 1.24, "percent_on_the_guest": 1}, "lowest_empty_orbital": {"eV": 1.84, "percent_on_the_guest": 1}}}}, "HSE06": {"moments_and_shares": "Hirshfeld's and Voronoi's, in our DFT code", "nearest_atoms_of_the_replaced_atom_Å": {"Ge": [2.36, 2.38]}, "by_charge": {"+1": {"is_settled": false, "nearest_atoms_Å": {"Ge": [2.57, 2.61]}, "guest_off_its_site_Å": 0.21, "largest_move_of_a_host_atom_Å": 0.12, "the_cell's_moment_μB": 1, "moment_on_the_guest_μB": 0.37, "highest_filled_orbital": {"eV": -0.12, "percent_on_the_guest": 2}, "lowest_empty_orbital": {"eV": 0.36, "percent_on_the_guest": 32}}, "0": {"nearest_atoms_Å": {"Ge": [2.54, 2.56]}, "guest_off_its_site_Å": 0.18, "largest_move_of_a_host_atom_Å": 0.07, "the_cell's_moment_μB": 0, "highest_filled_orbital": {"eV": 0.02, "percent_on_the_guest": 27}, "lowest_empty_orbital": {"eV": 2.5, "percent_on_the_guest": 1}}}}, "DD-RSH-CAM": {"moments_and_shares": "Hirshfeld's and Voronoi's, in our DFT code", "nearest_atoms_of_the_replaced_atom_Å": {"Ge": [2.36, 2.38]}, "by_charge": {"+1": {"is_settled": false, "nearest_atoms_Å": {"Ge": [2.58, 2.62]}, "guest_off_its_site_Å": 0.22, "largest_move_of_a_host_atom_Å": 0.12, "the_cell's_moment_μB": 1, "moment_on_the_guest_μB": 0.36, "highest_filled_orbital": {"eV": -0.13, "percent_on_the_guest": 2}, "lowest_empty_orbital": {"eV": 0.53, "percent_on_the_guest": 32}}, "0": {"is_settled": false, "nearest_atoms_Å": {"Ge": [2.55, 2.57]}, "guest_off_its_site_Å": 0.18, "largest_move_of_a_host_atom_Å": 0.07, "the_cell's_moment_μB": 0, "highest_filled_orbital": {"eV": 0.01, "percent_on_the_guest": 28}, "lowest_empty_orbital": {"eV": 2.65, "percent_on_the_guest": 2}}, "-2": {"is_settled": false, "nearest_atoms_Å": {"Ge": [2.56, 2.56]}, "guest_off_its_site_Å": 0.18, "largest_move_of_a_host_atom_Å": 0.36, "the_cell's_moment_μB": 0, "highest_filled_orbital": {"eV": 1.38, "percent_on_the_guest": 1}, "lowest_empty_orbital": {"eV": 2.48, "percent_on_the_guest": 1}}}}}, "structure": {"host": {"relaxed_in": "r²SCAN+rVV10", "relaxed_by": "our DFT code", "cell": {"a": 5.086, "b": 10.189, "c": 11.909}, "sites": [["Ge", "4c", 0.25, 0, 0.2344], ["Ge", "4d", 0.7054, 0.25, 0.25], ["As", "8e", 0.0785, 0.5855, 0.8689], ["Se", "8e", 0.0714, 0.6565, 0.3899]], "starting_structure": "a measured one from the Crystallography Open Database"}, "defect_in_r²SCAN+rVV10": {"supercell_vectors_Å": [[10.172, 0.0, 0.0], [0.0, 10.189, 0.0], [0.0, 0.0, 11.909]], "the_16_nearest_atoms_from_the_guest_by_charge_Å": {"0": [["Ge", 0.94, -1.67, -1.68], ["Ge", -1.47, 0.94, -1.9], ["Se", 2.55, 0.0, 2.47], ["Se", -2.63, -0.03, 2.45], ["As", 2.55, 2.55, -0.43], ["As", -2.58, 2.58, -0.46], ["Se", 1.84, -3.26, -0.18], ["As", 0.02, 2.65, 2.72], ["Se", 0.0, 1.86, -3.54], ["Ge", 0.89, 3.45, -2.03], ["Se", -0.76, -3.21, 2.45], ["As", -0.74, -2.52, -3.27], ["As", -2.5, -0.8, -3.3], ["Ge", 3.67, 0.9, -1.88], ["As", 2.61, -0.81, -3.29], ["Ge", 1.11, 0.95, 4.12]], "-2, not settled": [["Ge", 1.03, -1.59, -1.72], ["Ge", -1.43, 1.03, -1.88], ["As", -2.5, 2.66, -0.39], ["As", 2.55, 2.63, -0.35], ["Se", 2.68, 0.04, 2.55], ["Se", 2.02, -3.12, -0.25], ["Se", -2.71, 0.09, 2.57], ["As", 0.07, 2.75, 2.68], ["Se", -0.72, -3.01, 2.53], ["Se", 0.02, 2.02, -3.49], ["As", -0.69, -2.47, -3.27], ["As", -2.39, -0.69, -3.36], ["Ge", 0.92, 3.6, -1.96], ["Ge", 3.65, 1.05, -1.88], ["As", 2.57, -0.57, -3.37], ["Ge", 1.2, 1.09, 4.1]]}}}, "notes": {"on all the methods": ["Charges from +2 to −2 were calculated, in a supercell of 48 atoms whose images lie 10.2 Å apart. There, at one mean-value k-point, away from Γ, VASP relaxed 56 defect structures with PBEsol, and then, with r²SCAN+rVV10, the best at each charge that the defect held. A relaxation stops, often at its first step in the second functional, once it is predicted to gain under 4 meV more in the first or 8 meV in the second (16 after its first step), and that gain is counted. One that runs out of steps may have up to 50 meV left. The size correction (after Kumagai and Oba) uses a static permittivity of 7.4 to 12.9 by axis. Of the structures in PBEsol, 32 began from random distortions, at charges of +2, +1, 0 and −2, and twelve of these came to no usable end. Where PBEsol left other forms near the best there, the lowest few were relaxed in r²SCAN+rVV10 too. Last, two in PBEsol began from the best structure of a nearby charge. That stage found no clearly lower state that is counted.", "An electron that might trap itself beside it wasn't sought.", "Only the nearest neighbours are listed, so longer bonds may be left out.", "Every value leaves out spin–orbit coupling, which in r²SCAN+rVV10 narrows the host's gap by 0.02 eV (1%).", "The host was relaxed with its symmetry kept. On a coarser k-mesh that both codes took, VASP's gap with the supercell's PAW files differs from our DFT code's in HSE06 by −0.019 eV (−0.8%), and in DD-RSH-CAM by −0.036 eV (−1.5%).", "DD-RSH-CAM's share of exact exchange comes from the electronic permittivity in r²SCAN, and wasn't made self-consistent. Fitted to the screening in the random-phase approximation on r²SCAN's bands, its inverse range is 1.19 Å⁻¹.", "The search can still miss a lower structure. In 91 settled defects of a random sample, twelve further random starting structures at each charge that they held lowered the least energy at some Fermi level by over 0.1 eV in 11, in r²SCAN's first supercell. The median of those falls was 0.4 eV (17% of the gap), and the largest 1.9 eV. Counting unstable charges too, 27 of 424 states fell by over 0.1 eV. This record's values include no such further random structures.", "To scale any error here, 0.1 eV is 4.4% of this crystal's gap in HSE06. The tests and other runs of ours that the methods' notes cite mostly used earlier builds of the programs."], "on r²SCAN+rVV10": ["Aligned by the mean electrostatic potential, HSE06's valence-band top lies 0.23 eV below r²SCAN+rVV10's, and its conduction-band bottom 0.24 eV above r²SCAN+rVV10's, whose gap is 1.80 eV with the supercell's settings. Unless it is said below, a deep level stays put while those edges move, so its depth changes by that edge's shift.", "With r²SCAN+rVV10, VASP also relaxed the states that are stable or nearly so in a larger supercell, of 96 atoms whose images lie 14.4 Å apart, and corrected them likewise. That changed their energies by +0.07 eV at +1, +0.03 eV at 0 and +0.36 eV at −2. The results include those changes, while the structures are the first cell's. Any other charge takes the change of the nearest one that was repeated. Counting from the valence-band top, the first cell alone gave (0/−2) unsettled at 2.06 eV.", "No positive state was found to be stable in the gap (though the crossing (+1/0) lies only 0.07 eV inside the valence band).", "At a charge of 0, it has 2 Ge at 2.55 to 2.58 Å, where Se had 2 Ge at 2.37 Å. At a charge of −2, it has 2 Ge at 2.57 Å, where Se had 2 Ge at 2.37 Å.", "At a charge of +2 it or the atoms near it can rearrange, but the best such structure that was found misses being stable by 0.46 eV where it comes nearest: it has 2 Ge at 2.64 to 2.69 Å and 1 Se at 2.73 Å, where Se had 2 Ge at 2.37 Å, and lies 0.4 Å off the site, and one Se atom has moved 0.9 Å towards the defect's site.", "These further numbers aren't settled. With a calculated band mass of 0.74 free-electron masses, a hydrogen-like model would bind the hole at a charge of −1 by roughly 0.37 eV, though it doesn't hold for so tight an orbit.", "At a charge of −2, but for the move of the conduction-band bottom to HSE06's, electrons are bound hardly more deeply than in the perfect crystal, if at all, and may lie on the host. So that charge isn't counted. Whether a charge more negative than 0 is stable isn't known, since that turns on an energy that this method can't give.", "These numbers aren't settled, and are only for information. With the Fermi level at the valence-band top, the formation energy came out at 4.54 eV at a charge of −2. Counted from the valence-band top, the runs put the level (0/−2) at 2.22 eV.", "At a charge of +1, where it isn't stable, the last carriers may be the band's own, which only so small a cell holds near the defect.", "The chemical potentials rest on energies at 0 K in r²SCAN+rVV10, by our DFT code, of the elements, the host and any competing phases, each relaxed within its symmetry and searched for lower magnetic states in small cells. Those phases were picked from lists of known and predicted crystals by earlier calculations and learned potentials' estimates, so one may have been missed. Unmeasured cells that seem to be only the host with a little of the guest weren't counted."], "on HSE06": ["Our DFT code then relaxed the perfect cell and four of the defect's structures in HSE06, on the same lattice but without dispersion forces. The perfect cell's atoms moved by up to 0.03 Å, which gained 0.04 eV, and the defect's structures were given the same moves beforehand. The valence-band top and the gap of 2.29 eV are HSE06's by our DFT code for the crystal's own cell, whose atoms were relaxed likewise, but on a k-mesh and with its symmetry kept. That widened the gap by 0.02 eV.", "The study in r²SCAN has these doubts. At a charge of −2, but for the move of the conduction-band bottom to HSE06's, electrons are bound hardly more deeply than in the perfect crystal, if at all, and may lie on the host. So that charge isn't counted. Whether a charge more negative than 0 is stable isn't known, since that turns on an energy that this method can't give. The hybrid started only from its structures, so a level beside a charge of −2 isn't settled here either.", "A charge of +1 isn't counted, since its last carriers may belong to the host, and stay near the defect only in so small a cell. But it may be a real state of the defect.", "At each structure's end our DFT code searched for a lower electronic state, with the net spin free. The atoms were held in that search, so it can miss a state that is lower only once they have moved. For the states that count it found none more than 0.03 eV lower.", "With r²SCAN+rVV10, VASP also relaxed the states that are stable or nearly so in a larger supercell, of 96 atoms whose images lie 14.4 Å apart, and corrected them likewise. That changed their energies by +0.07 eV at +1, +0.03 eV at 0 and +0.36 eV at −2. HSE06 wasn't run in that cell, and its energies at those charges are given the same changes. Any other charge takes the change of the nearest one that was repeated.", "As the Fermi level rises through the gap, the defect's charge seems to go from +1 to 0. (+1/0) isn't settled, and came out 0.03 eV above the valence-band top and 2.26 eV below the conduction-band bottom. No negative state was found to be stable in the gap (though the crossing (0/−2) lies only 0.05 eV inside the conduction band).", "Counting from the valence-band top, the study from r²SCAN+rVV10's energies, in HSE06's gap of 2.27 eV on r²SCAN's structure, has (0/−2) unsettled at 2.22 eV. Not all of that study's levels are settled.", "At a charge of 0, it has 2 Ge at 2.55 Å, where Se had 2 Ge at 2.36 Å. At a charge of +1, with one unpaired electron and 37% of the atoms' spin on one Te, it has 2 Ge at 2.57 to 2.61 Å, where Se had 2 Ge at 2.36 Å.", "At a charge of +2 it can rearrange, but the best such structure that was found misses being stable by 0.43 eV where it comes nearest: it has 2 Ge at 2.63 to 2.68 Å and 1 Se at 2.64 Å, where Se had 2 Ge at 2.36 Å, and lies 0.4 Å off the site, and one Se atom has moved 0.9 Å towards the defect's site.", "The defect's own relaxation in HSE06 gained 0.03 eV at +2, 0.04 eV at +1, 0.03 eV at 0 and 0.02 eV at −2."], "on DD-RSH-CAM": ["Our DFT code then relaxed the perfect cell and four of the defect's structures in DD-RSH-CAM, on the same lattice but without dispersion forces. The perfect cell's atoms moved by up to 0.02 Å, which gained 0.03 eV, and the defect's structures were given the same moves beforehand. The valence-band top and the gap of 2.46 eV are DD-RSH-CAM's by our DFT code for the crystal's own cell, whose atoms were relaxed likewise, but on a k-mesh and with its symmetry kept. That widened the gap by 0.01 eV. DD-RSH-CAM's share of exact exchange falls from 100% at short range to 12% at long range, which is the inverse of the crystal's electronic permittivity, and is half way between at 0.4 Å.", "The study in r²SCAN has these doubts. At a charge of −2, but for the move of the conduction-band bottom to HSE06's, electrons are bound hardly more deeply than in the perfect crystal, if at all, and may lie on the host. So that charge isn't counted. Whether a charge more negative than 0 is stable isn't known, since that turns on an energy that this method can't give. The hybrid started only from its structures, so a level beside a charge of −2 isn't settled here either.", "A charge of +1 isn't counted, since its last carriers may belong to the host, and stay near the defect only in so small a cell. But it may be a real state of the defect.", "At each structure's end our DFT code searched for a lower electronic state, with the net spin free. The atoms were held in that search, so it can miss a state that is lower only once they have moved. For the states that count it found none more than 0.03 eV lower.", "With r²SCAN+rVV10, VASP also relaxed the states that are stable or nearly so in a larger supercell, of 96 atoms whose images lie 14.4 Å apart, and corrected them likewise. That changed their energies by +0.07 eV at +1, +0.03 eV at 0 and +0.36 eV at −2. DD-RSH-CAM wasn't run in that cell, and its energies at those charges are given the same changes. Any other charge takes the change of the nearest one that was repeated.", "As the Fermi level rises through the gap, the defect's charge seems to go from +1 to 0, then −2. (+1/0) isn't settled, and came out 0.12 eV above the valence-band top and 2.34 eV below the conduction-band bottom. (0/−2) isn't settled: at a charge of −1, no state was found that holds its hole, but with a calculated band mass of 0.74 free-electron masses that would be bound too tightly for a hydrogen-like model. Whatever that state's energy, the charges 0 and −2 cross 2.42 eV above the valence-band top and 0.04 eV below the conduction-band bottom. The charge of 0 may not be stable at all, since the state at a charge of −1 may lie lower.", "Counting from the valence-band top, the study from r²SCAN+rVV10's energies, in HSE06's gap of 2.3 eV, has (0/−2) unsettled at 2.22 eV. Not all of that study's levels are settled.", "At a charge of 0, it has 2 Ge at 2.56 Å, where Se had 2 Ge at 2.36 Å. At a charge of +1, with one unpaired electron and 36% of the atoms' spin on one Te, it has 2 Ge at 2.58 to 2.62 Å, where Se had 2 Ge at 2.36 Å. At a charge of −2, it has 2 Ge at 2.56 Å, where Se had 2 Ge at 2.36 Å.", "At a charge of +2 it can rearrange, but the best such structure that was found misses being stable by 0.38 eV where it comes nearest: it has 2 Ge at 2.63 to 2.68 Å and 1 Se at 2.65 Å, where Se had 2 Ge at 2.36 Å, and lies 0.4 Å off the site, and one Se atom has moved 0.9 Å towards the defect's site.", "The defect's own relaxation in DD-RSH-CAM gained 0.03 eV at +2, 0.03 eV at +1, 0.02 eV at 0 and 0.02 eV at −2."]}, "run_times": ["HSE06 single point, with a search for lower states, in our DFT code (48 atoms): 125 s on 8 vCPUs (AMD EPYC).", "HSE06 relaxation, with a search for lower states, in our DFT code, 5 runs (48 atoms): 120 to 584 s each on 8 vCPUs (AMD EPYC, Intel Xeon).", "HSE06 band edges of the host in our DFT code (24 atoms): 22 s on 16 vCPUs (AMD EPYC).", "HSE06 relaxation of the host's own cell in our DFT code (24 atoms): 262 s on 8 vCPUs (Intel Xeon).", "HSE06 band edges of the host in our DFT code (24 atoms): 145 s on 8 vCPUs (Intel Xeon).", "DD-RSH-CAM single point, with a search for lower states, in our DFT code (48 atoms): 179 s on 8 vCPUs (AMD EPYC).", "DD-RSH-CAM relaxation, with a search for lower states, in our DFT code, 5 runs (48 atoms): 178 to 821 s each on 8 vCPUs (AMD EPYC, Intel Xeon).", "DD-RSH-CAM band edges of the host in our DFT code (24 atoms): 45 s on 16 vCPUs (AMD EPYC).", "DD-RSH-CAM relaxation of the host's own cell in our DFT code (24 atoms): 362 s on 8 vCPUs (Intel Xeon).", "DD-RSH-CAM band edges of the host in our DFT code (24 atoms): 157 s on 8 vCPUs (Intel Xeon).", "HSE06 single point of a reference in our DFT code, 2 runs (3 atoms): 17 to 22 s each on 8 vCPUs (AMD EPYC).", "r²SCAN+rVV10 single point, with a search for lower states, in our DFT code, 3 runs (48 atoms): 36 to 152 s each on 8 vCPUs (AMD EPYC, Intel Xeon).", "r²SCAN+rVV10 single point of a reference in our DFT code, 2 runs (3 atoms): 3 to 18 s each on 8 vCPUs (AMD EPYC, Intel Xeon)."]}